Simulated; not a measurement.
{"formula": "BaMgAg4Zn2", "space_group": "R-3m", "property": "Bader charges", "method": {"name": "r²SCAN, with Bader's analysis of the density", "program": "our DFT code", "known_error": "In our tests on over 100 crystals, our DFT code's and VASP's mean charges of an element differed by 0.01 e in the median, and by about 0.3 e at most, in perchlorates, where our DFT code's match a calculation with all the electrons."}, "notes": ["Sites are numbered by element in the order of the structure's list, and are given only where an element's atoms differ by 0.05 e or more.", "A Bader charge is not an oxidation state: in a salt it's usually smaller, and in an alloy it also counts how the atoms share the space.", "Our own script averages the atoms' charges, and gives any maximum of the density on a bond between two like atoms of a non-metal or metalloid to those atoms.", "Electrons between the atoms, as in an electride, count as an atom's unless the density has a maximum there."], "structure": {"cell": {"a": 4.532, "c": 29.034}, "sites": [["Ba", "3a", 0, 0, 0], ["Mg", "3b", 0, 0, 0.5], ["Ag", "6c", 0, 0, 0.1276], ["Ag", "6c", 0, 0, 0.4096], ["Zn", "6c", 0, 0, 0.2317]], "relaxed_in": "r²SCAN", "starting_structure": "a calculated one from the Alexandria database"}, "values": {"mean_charges_e": {"Ba": 1.21, "Mg": 1.56, "Ag": -0.72, "Zn": 0.06}, "charges_of_unlike_sites_e": {"Ag1": -0.68, "Ag2": -0.76}, "mean_basin_volumes_Å3": {"Ba": 30.2, "Mg": 6.1, "Ag": 25.0, "Zn": 17.8}}, "ground_state": {"method": "r²SCAN", "program": "our DFT code", "energy_above_hull_meV_per_atom": 107, "magnetic_order": "none"}, "run_times": {"this_property": ["Our DFT code, r²SCAN single point with Bader charges (8 atoms, 578 k-points): 43 s on 4 vCPUs (Intel Xeon)."]}}